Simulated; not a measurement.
{"title": "Diffusion of Sc through RhAl, by Al vacancies", "series": ["Guests in RhAl, on the Al site", "Sc in intermetallic compounds, on a host atom's site"], "method": "Plane-wave PAW DFT in our DFT code, in a neutral periodic cell of the ideal crystal, of fixed size, at 0 K, with no zero-point energy or spin–orbit coupling. The learned potential PET-OMat-S 1.0 proposed starting structures, and gives none of the values. r²SCAN relaxed them with quicker settings: a 2×2×2 k-mesh, a smearing of 0.2 eV, coarser grids, larger cores for a host's late metals, and plane waves that fade out around 390 eV. r²SCAN's energies are single points at those structures, on a 8×8×8 mesh (interpolated from a coarser one) with that cutoff at 450 eV and a search for lower electronic and magnetic states, and are extrapolated from a smearing of 0.1 eV to none. PBEsol, RPBE and optB86b-vdW gave single points on the coarse mesh, with spin only where r²SCAN has moments and with those structures stretched to each one's own lattice, and take r²SCAN's correction for the mesh.", "search": "The potential found 10 forms and tried 73 paths between them. r²SCAN then made 10 relaxations, screened the saddles that could matter by single points, and made 2 climbing-image elastic bands, from bent starts. No saddle's vibrations were calculated. The search allows one vacancy, within 5.4 Å of the guest, and at most one host atom on a wrong site, so it leaves out clusters of vacancies. This is diffusion through the perfect lattice, while in a real film grain boundaries are often much faster.", "definitions": "The migration barrier is the highest saddle of the lowest path found on which the guest can travel without end, over the defect's lowest form. The pair has to travel as a whole, so the vacancy must also get round the guest, or leave it and come back. A binding energy is positive where the two attract. The activation energies are the highest saddle over the lone guest on its site, with and without the cost of making the vacancy, and hold at low temperature while few guests are paired. But where a vacancy costs less than the binding energy, most guests on these sites are paired in equilibrium, so the one with equilibrium vacancies counts from the pair, and equals the migration barrier. Clusters aren't allowed for. A guest that prefers another sort of site has to pay that difference too. A removed host atom goes to a reservoir at either of two limits. Each is where the host meets that pure element (face-centred cubic Rh; face-centred cubic Al) or, if that comes first, where the other element's vacancies cost nothing. Each method has its own limits, which are named as in r²SCAN. These are outer bounds, which ignore antisites, the host's other compounds and any that the guest would form. A relaxation volume is by how much the defect would swell a free crystal, and directions are on the conventional cell's three axes.", "known_errors": "Against measurements, the main method's activation energies with equilibrium vacancies, taken at a pure element's chemical potential or midway between the two and not at these records' narrower limits, were 51% off on average (2.25 eV, and at worst 101% too high, for Mo in MoSi₂) for 10 cases in TiC, ZrC, NbC, NiAl, MoSi₂, TiSi₂, CoSi₂ and TiN, and 9 were too high. That misses our mark for the values. The other functionals erred alike. The cell's size and the search's limits explain a part. The rest, which wasn't tested, is probably that real samples are off stoichiometry, and diffuse by clusters of defects or along boundaries. So diffusion in a real film may be many decades faster. The barrier wasn't checked apart from the other terms. In tests, a final mesh 1.6 times as dense moved 9 barriers by 0.01 eV on average (0.4% of their size, and 0.03 eV at most), and 21 vacancies' formation energies by 0.03 eV on average (1.4% of their size, and 0.13 eV at most). Cells of twice the size moved 14 barriers by 0.09 eV on average (3.0% of their size, and 0.39 eV at most), and 12 vacancies' formation energies by 0.07 eV on average (2.3% of their size, and 0.29 eV at most). VASP in our DFT code's place moved 7 barriers by 0.01 eV on average (0.3% of their size, and 0.02 eV at most), and 4 vacancies' formation energies by 0.01 eV on average (0.3% of their size, and 0.02 eV at most). The search can miss a lower path or form. Of 53 routes that a test searched again, twice as hard and with other potentials, 4 ended with a saddle or a resting form over 0.1 eV lower, and 2 with one that much higher, by up to 23% of the barrier. Binding energies are less sure in proportion. The denser mesh moved 7 of them by 0.03 eV on average (9% of their size, and 0.06 eV at most), and the larger cells moved 10 by 0.04 eV (10%, and 0.14 eV at most).", "host": {"name": "RhAl", "structure": "CsCl type", "space_group": "Pm-3m (221)", "r²SCAN lattice constants, Å": [2.979, 2.979, 2.979], "r²SCAN bulk modulus, GPa": 213, "supercell": "108 sites, at least 12.64 Å from their images", "formation energy, eV per atom": {"r²SCAN": -1.16, "PBEsol": -1.09, "RPBE": -1.06, "optB86b-vdW": -1.07}, "r²SCAN mean Bader charges, e": {"Rh": -2.15, "Al": 2.15}, "r²SCAN chemical potentials, in eV from the pure elements'": {"Rh-rich (where Al vacancies cost nothing)": {"Rh": -0.2, "Al": -2.13}, "Al-rich (where Rh vacancies cost nothing)": {"Rh": -1.98, "Al": -0.34}}}, "values": {"migration barrier, eV": {"r²SCAN": 2.26, "PBEsol": 2.23, "RPBE": 2.04, "optB86b-vdW": 2.17}, "vacancy's formation energy, eV": {"against pure Al": {"r²SCAN": 2.13, "PBEsol": 2.22, "RPBE": 1.89, "optB86b-vdW": 2.02}, "Rh-rich (where Al vacancies cost nothing)": {"r²SCAN": 0.0, "PBEsol": 0.05, "RPBE": 0.0, "optB86b-vdW": 0.0}, "Al-rich (where Rh vacancies cost nothing)": {"r²SCAN": 1.78, "PBEsol": 1.98, "RPBE": 1.59, "optB86b-vdW": 1.73}}, "activation energy with equilibrium vacancies, eV": {"Rh-rich (where Al vacancies cost nothing)": {"r²SCAN": 2.26, "PBEsol": 2.24, "RPBE": 2.04, "optB86b-vdW": 2.17}, "Al-rich (where Rh vacancies cost nothing)": {"r²SCAN": 4.01, "PBEsol": 4.18, "RPBE": 3.59, "optB86b-vdW": 3.87}}, "binding energy of the lowest pair, eV": {"r²SCAN": 0.03, "PBEsol": 0.03, "RPBE": 0.03, "optB86b-vdW": 0.03}, "activation energy at a fixed concentration of vacancies, eV": {"r²SCAN": 2.23, "PBEsol": 2.19, "RPBE": 2.0, "optB86b-vdW": 2.14}, "r²SCAN binding energy of a pair 5.16 Å apart, eV": 0.03, "the path's highest hop that moves the guest": {"in which": "the guest moves 2.77 Å", "its top over the lowest pair, eV": {"r²SCAN": 2.26, "PBEsol": 2.23, "RPBE": 2.04, "optB86b-vdW": 2.17}}, "directions": "That barrier is for travel in all three dimensions.", "agreement": "r²SCAN, PBEsol, RPBE and optB86b-vdW put the migration barrier from 2.04 to 2.26 eV, a spread of 10% of r²SCAN's value."}, "rates": {"about": "Each is log₁₀ of a rate in s⁻¹, as ν exp(−E/kT) with that functional's energy. ν is 5.4 THz, the frequency in a sine-shaped well of the limiting hop's r²SCAN height, length and mass. That leaves out the entropy and the number of equivalent hops, which can add two or more decades, and an error of 0.1 eV is 0.75 decades at 400 °C.", "one pair's passages over the highest saddle": {"100 °C": {"r²SCAN": -17.8, "PBEsol": -17.3, "RPBE": -14.8, "optB86b-vdW": -16.6}, "400 °C": {"r²SCAN": -4.2, "PBEsol": -3.9, "RPBE": -2.5, "optB86b-vdW": -3.5}, "800 °C": {"r²SCAN": 2.1, "PBEsol": 2.3, "RPBE": 3.2, "optB86b-vdW": 2.5}}}, "the lowest form, in r²SCAN": {"form": "The guest is on a site of Al, 0.03 Å from its centre. Empty site: Al (5.1 Å from the guest).", "guest's nearest atoms' distances, Å": {"Rh": [2.62, 2.63, 2.63, 2.64, 2.65, 2.65, 2.65, 2.67], "Al": [2.98, 2.98, 2.98, 3.01, 3.01, 3.01]}, "guest's Bader charge, e": 1.57, "guest's Bader volume, Å³": 8.8, "guest's moment, μB": 0.0, "relaxation volume, Å³": -0.2, "atoms around the guest (x y z from it, Å)": "Rh 1.51 -1.51 1.51; Rh 1.51 1.54 1.51; Rh -1.54 -1.51 1.51; Rh 1.51 -1.51 -1.55; Rh -1.54 1.54 1.51; Rh -1.54 -1.51 -1.54; Rh 1.51 1.54 -1.54; Rh -1.54 1.54 -1.54; Al -0.01 0.00 2.98; Al 2.98 0.01 -0.01; Al -0.01 -2.98 -0.01; Al -3.01 0.02 -0.02; Al -0.02 3.01 -0.02; Al -0.02 0.02 -3.01"}, "the highest saddle, in r²SCAN": {"on a hop in which": "the guest moves 2.77 Å", "guest's nearest atoms' distances, Å": {"Rh": [2.39, 2.39, 2.4, 2.4]}, "guest's Bader charge, e": 1.55, "guest's Bader volume, Å³": 10.3, "guest's moment, μB": 0.0, "relaxation volume, Å³": 5.1, "atoms around the guest (x y z from it, Å)": "Rh 1.69 0.00 1.69; Rh 1.69 0.00 -1.69; Rh -1.70 0.00 1.69; Rh -1.70 0.00 -1.69; Al 0.00 -1.48 -2.96; Al 0.00 1.48 -2.96; Al 2.96 1.48 0.00; Al 2.96 -1.48 0.00; Al 0.00 1.48 2.96; Al 0.00 -1.48 2.96; Al -2.97 1.48 0.00; Al -2.97 -1.48 0.00"}, "path": {"about": "Energies here are r²SCAN's with the quicker settings, over form A, which is the lowest with the final ones. These hops can be repeated without end, and each round advances the guest by 2.11 Å along [1 0 -1] on average.", "forms": {"A": {"energy, eV": 0.0, "form": "The guest is on a site of Al, 0.03 Å from its centre. Empty site: Al (5.1 Å from the guest)."}, "B": {"energy, eV": 0.06, "form": "The guest is on a site of Al, 0.02 Å from its centre. Empty site: Al (4.2 Å from the guest)."}, "C": {"energy, eV": 0.12, "form": "The guest is on a site of Al, 0.1 Å from its centre. Empty site: Al (2.9 Å from the guest)."}}, "hops": [{"from": "B", "to": "C", "in which": "an atom of Al moves 2.87 Å", "top, eV": 2.13}, {"from": "C", "to": "C", "in which": "the guest moves 2.77 Å", "top, eV": 2.22}, {"from": "C", "to": "B", "in which": "an atom of Al moves 2.87 Å", "top, eV": 2.13}]}, "run_times": ["r²SCAN relaxation of the perfect supercell, in our DFT code (108 atoms): 87 s on 16 vCPUs (AMD EPYC).", "r²SCAN single points at the full cutoff, on the fine mesh with a search for lower electronic states, and on the coarse mesh, in our DFT code, 7 runs (107 to 108 atoms): 43 to 52 s each on one H100.", "single points in PBEsol, RPBE, optB86b-vdW, in our DFT code, 4 runs (107 to 108 atoms): 9 to 32 s each on one H100.", "relaxations of a reference crystal or molecule in each functional, in our DFT code, 8 runs (1 to 2 atoms): 5 to 20 s each on 8 vCPUs (AMD EPYC).", "a search for forms and paths with the learned potential PET-OMat-S 1.0, which only proposes structures (107 atoms): 452 s on 8 vCPUs (Intel Xeon).", "a stretch of the search for the lowest path, which is many r²SCAN relaxations and elastic bands, in our DFT code (107 atoms): 70 s on one H100.", "a search for single sites' forms with the learned potential PET-OMat-S 1.0, which only proposes structures, 2 runs (107 to 108 atoms): 46 to 154 s each on 4 vCPUs (AMD EPYC, Intel Xeon).", "r²SCAN relaxations of one site, in our DFT code, 2 runs (107 to 108 atoms): 45 to 57 s each on 8 vCPUs (AMD EPYC, AMD EPYC 9755)."]}